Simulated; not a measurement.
{"formula": "Mg2NiRh2PdZn2", "space_group": "P-4m2", "property": "relaxed structure and formation energy", "method": {"name": "r²SCAN", "program": "dft", "known_error": "On alloys and other crystals with few anions or none in our tests, it missed measured formation enthalpies by 0.05 eV per atom and volumes by 1.5% on average. Its competing phases and elements may have used any of our builds. Put on one zero, their energies agreed within 0.13 meV per atom in nine of ten, but about one magnetic run in fifty ended in another state."}, "notes": ["A learned potential took the relaxation's first steps, and DFT finished it. No distortion of lower symmetry was looked for, except any that an order of spins or orbitals brings, so the crystal may be unstable against one.", "The hull is built from a list of measured and predicted phases of these elements, in the same method. Most of those were relaxed by a learned potential and then loosely by DFT, which in a few left the potential's cell as it was.", "In our tests the cohesive energies of 22 transition metals missed by 0.4 eV per atom on average, and a compound carries its elements' errors in proportion.", "The states at the Fermi level are averaged over about 0.1 eV.", "A label such as Rh1 counts that element's sites, in the structure's order.", "Our list of phases has no other structure of this formula, so none was compared."], "values": {"formation_energy_eV_per_atom": -0.467, "energy_above_hull_meV_per_atom": 35, "cohesive_energy_eV_per_atom": 3.72, "band_gap_eV": 0.0, "states_at_fermi_level_per_eV_per_atom": 0.36, "unenhanced_sommerfeld_coefficient_mJ_per_K2_per_mol_of_atoms": 0.84, "density_g_per_cm3": 8.33, "volume_Å3_per_atom": 13.71, "magnetic_order": "none", "dimensions_of_bonding": 3, "is_polar": false, "nearest_neighbours_Å": {"Ni–Zn": 2.58, "Rh–Zn": 2.58, "Mg–Ni": 2.6, "Mg–Rh": 2.6, "Mg–Pd": 2.63}, "neighbours": {"Mg": "2 Ni at 2.60 Å, 4 Rh (2 at 2.60 and 2 at 2.63 Å), 2 Pd at 2.63 Å and 6 Zn (1 at 2.95, 4 at 3.01 and 1 at 3.10 Å)", "Ni": "4 Zn at 2.58 Å, 4 Mg at 2.60 Å and 6 Rh (4 at 3.01 and 2 at 3.02 Å)", "Rh1": "4 Zn at 2.58 Å, 4 Mg at 2.60 Å, 4 Ni at 3.01 Å and 2 Pd at 3.02 Å", "Rh2": "4 Mg at 2.63 Å, 4 Zn at 2.64 Å, 4 Pd at 3.01 Å and 2 Ni at 3.02 Å", "Pd": "4 Mg at 2.63 Å, 4 Zn at 2.64 Å and 6 Rh (4 at 3.01 and 2 at 3.02 Å)", "Zn": "2 Ni at 2.58 Å, 4 Rh (2 at 2.58 and 2 at 2.64 Å), 2 Pd at 2.64 Å and 6 Mg (1 at 2.95, 4 at 3.01 and 1 at 3.10 Å)"}, "lowest_mixture_of_other_formulas": [{"formula": "Mg2RhPd", "space_group": "Fm-3m", "share_of_atoms": 0.5, "formation_energy_eV_per_atom": -0.633, "structure_is_from": "the Materials Project"}, {"formula": "NiRhZn2", "space_group": "Fm-3m", "share_of_atoms": 0.5, "formation_energy_eV_per_atom": -0.37, "structure_is_from": "the Materials Project"}], "energy_above_that_mixture_meV_per_atom": 35}, "structure": {"cell": {"a": 4.259, "c": 6.046}, "sites": [["Mg", "2g", 0, 0.5, 0.2457], ["Ni", "1a", 0, 0, 0], ["Rh", "1b", 0.5, 0.5, 0], ["Rh", "1d", 0, 0, 0.5], ["Pd", "1c", 0.5, 0.5, 0.5], ["Zn", "2g", 0, 0.5, 0.758]], "relaxed_in": "r²SCAN", "before_relaxation": {"source": "a calculated one from the Open Quantum Materials Database", "space_group": "P-4m2", "cell": {"a": 4.314, "c": 6.103}, "sites": [["Mg", "2g", 0, 0.5, 0.2453], ["Ni", "1a", 0, 0, 0], ["Rh", "1b", 0.5, 0.5, 0], ["Rh", "1d", 0, 0, 0.5], ["Pd", "1c", 0.5, 0.5, 0.5], ["Zn", "2g", 0, 0.5, 0.7569]]}}, "notes_on_the_results": {"notes": ["The formation energy is relative to hcp Mg, ferromagnetic fcc Ni, fcc Rh, fcc Pd (ferromagnetic in r²SCAN, unlike the real metal; the moments lower that metal by about 10 meV per Pd atom) and hcp Zn.", "No lower state came from starting with parallel or opposed spins."]}, "run_times": {"relaxation_and_ground_state": ["The learned potential PET-OMat, first guess at the structure, which DFT may not use (8 atoms): 10 s on 4 vCPUs (AMD EPYC).", "r²SCAN single point, 11 runs: from 10 s (8 atoms, 256 k-points, light settings) to 55 s (16 atoms, 128 k-points, spin-polarised, light settings) on 4 vCPUs (AMD EPYC), summing to 5.0 min.", "r²SCAN relaxation (8 atoms, 360 k-points, 5 steps): 25 s on 4 vCPUs (AMD EPYC).", "r²SCAN single point with band energies (8 atoms, 392 k-points, bands at 193 k-points): 27 s on 4 vCPUs (AMD EPYC).", "Together these used 24 vCPU-minutes."]}}